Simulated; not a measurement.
{"formula": "Ba3Ag2N", "space_group": "C2/c", "property": "Bader charges", "method": {"name": "r²SCAN, with Bader's analysis of the density", "program": "our DFT code", "known_error": "In our tests on over 100 crystals, our DFT code's and VASP's mean charges of an element differed by 0.01 e in the median, and by about 0.3 e at most, in perchlorates, where our DFT code's match a calculation with all the electrons."}, "notes": ["Sites are numbered by element in the order of the structure's list, and are given only where an element's atoms differ by 0.05 e or more.", "A Bader charge is not an oxidation state: in a salt it's usually smaller, and in an alloy it also counts how the atoms share the space.", "Our own script averages the atoms' charges, and gives any maximum of the density on a bond between two like atoms of a non-metal or metalloid to those atoms.", "Electrons between the atoms, as in an electride, count as an atom's unless the density has a maximum there."], "values": {"mean_charges_e": {"Ba": 1.22, "Ag": -0.94, "N": -1.77}, "charges_of_unlike_sites_e": {"Ba1": 1.18, "Ba2": 1.23}, "mean_basin_volumes_Å3": {"Ba": 32.4, "Ag": 43.8, "N": 20.1}}, "structure": {"cell": {"a": 12.472, "b": 8.766, "c": 7.606, "beta": 100.09}, "sites": [["Ba", "4e", 0, 0.1337, 0.25], ["Ba", "8f", 0.1324, 0.4353, 0.9764], ["Ag", "8f", 0.1908, 0.1999, 0.6328], ["N", "4e", 0, 0.4152, 0.25]], "relaxed_in": "r²SCAN", "starting_structure": "a calculated one from the Alexandria database"}, "ground_state": {"method": "r²SCAN", "program": "our DFT code", "energy_above_hull_meV_per_atom": 105, "magnetic_order": "none"}, "run_times": {"this_property": ["Our DFT code, r²SCAN single point with Bader charges (12 atoms, 245 k-points): 25 s on 16 vCPUs (Intel Xeon)."]}}